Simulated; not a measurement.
{"formula": "SrSbAs", "space_group": "Cm", "property": "orbital make-up of the electronic states", "method": {"name": "r²SCAN+rVV10, with Löwdin's projections of the states", "program": "our DFT code", "known_error": "In our tests on 61 crystals, our DFT code and VASP agreed within 0.05 eV on a centre and 1 point on a share nine times in ten, but another choice of orbitals often changes a share by 10 to 60% of itself, and typically moves a centre by 0.1 eV, or by 0.3 for an early metal's d and 0.7 for a metal's p."}, "notes": ["Our DFT code projects the states on free atoms' orbitals, made orthogonal by Löwdin's method, and our own script averages over energy, so counts and shares are approximate.", "A shell's centre is the mean energy of the middle 80% of its filled states, over all its element's atoms, and its marks are the means around their 10% and 90% points. Its count includes its share of the bonds, so a formally empty shell has one too.", "Energies are from the Fermi level, and states are counted down to −17 eV. A shell may have gaps between its marks, so its centre is a mean and needn't be a level. Weight in a distant band can pull a mark far out, and the centre too.", "Densities of states are of both spins, and are converged to about 5%, except beside narrow peaks and in dips. Those at the Fermi level are averaged over about 0.1 eV, so beside a steep edge they take in its tail.", "The rest of the states lies in shells that aren't named, such as most elements' outer s, or in no orbital, as between the atoms. Most metals' empty p shells aren't projected on, so their neighbours' counts and shares take in part of that weight.", "The empty d shell of Sr is projected on for the shares, and not for the counts.", "The d shell of Sr is wide enough to take in part of the neighbours' states, so its weight at the Fermi level can be too high.", "These states are calculated without spin–orbit coupling, which would split Sb 5p."], "caution": "The crystal's structure or ground state is in some doubt; see the notes after the results.", "values": {"filled_shells": {"Sb 5s": {"electrons_per_atom": 1.8, "centre_eV": -9.35, "lower_mark_eV": -12.2, "upper_mark_eV": -5.5}, "Sb 5p": {"electrons_per_atom": 3.7, "centre_eV": -2.83, "lower_mark_eV": -6.3, "upper_mark_eV": -0.9}, "As 4s": {"electrons_per_atom": 1.8, "centre_eV": -10.88, "lower_mark_eV": -12.4, "upper_mark_eV": -6.5}, "As 4p": {"electrons_per_atom": 3.9, "centre_eV": -2.89, "lower_mark_eV": -6.0, "upper_mark_eV": -1.0}}, "states_at_the_fermi_level_per_eV_per_atom": 0.16, "mean_states_per_eV_per_atom_in_ranges_from_the_fermi_level": {"−1.5 to 0 eV": 0.38, "−0.3 to 0 eV": 0.18, "0 to 0.3 eV": 0.12, "0 to 1.5 eV": 0.39}, "shares_at_the_fermi_level_percent": {"Sb 5p": 35, "As 4p": 33, "Sr 4d": 24, "As 4s": 2, "Sb 5s": 1, "the rest": 5}, "states_at_the_fermi_level_per_eV_per_atom_of_its_element": {"Sr 4d": 0.12, "Sb 5s": 0.006, "Sb 5p": 0.16, "As 4s": 0.008, "As 4p": 0.16}}, "structure": {"cell": {"a": 17.989, "b": 4.002, "c": 4.791, "beta": 88.65}, "sites": [["Sr", "2a", 0, 0, 0], ["Sr", "2a", 0.2787, 0, 0.9664], ["Sb", "2a", 0.1376, 0, 0.4978], ["Sb", "2a", 0.4317, 0, 0.4994], ["As", "2a", 0.6381, 0, 0.8805], ["As", "2a", 0.8304, 0, 0.4571]], "relaxed_in": "r²SCAN+rVV10", "starting_structure": "a calculated one from the Alexandria database"}, "ground_state": {"method": "r²SCAN+rVV10", "program": "our DFT code", "energy_above_hull_meV_per_atom": 34, "magnetic_order": "none"}, "notes_on_the_results": {"notes": ["Within 1.5 eV of the Fermi level the density of states, per eV and atom and averaged over about 0.1 eV, is highest (0.69) at the lower end of that range. Within 1.5 eV of the Fermi level it is lowest (0.11) at +0.10 eV.", "The remaining notes are on the crystal's structure and ground state.", "The crystal lies 34 meV per atom above another structure of this formula, one from Alexandria in space group P2_1/m.", "The ground state's bands, in r²SCAN+rVV10, touch or overlap only slightly, and that functional can close a real gap."]}, "run_times": {"this_property": ["Our DFT code, r²SCAN+rVV10 single point with density of states, 2 runs (6 atoms, 648 k-points, 4,046-point k-mesh for the density of states): 52 s to 3.1 min each on 16 vCPUs.", "Of these, the runs added for the analysis of the shells (methods run: r²SCAN+rVV10) used 14 vCPU-minutes.", "Of these, the runs added for the analysis of the Fermi level (methods run: r²SCAN+rVV10) used 49 vCPU-minutes.", "A calculation may also rest on runs that weren't added for it."]}}